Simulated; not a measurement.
{"material": "amorphous Ge₁₄Se₄₇Te₃₉", "family": "infrared chalcogenide glasses", "design": {"base": "Se", "second": "Ge", "second_percent": 14, "third": "Te", "third_percent": 39, "fourth": null, "fourth_percent": 0}, "nominal_atomic_percent": {"Ge": 14.0, "Se": 47.0, "Te": 39.0}, "method": "One cell of this glass, which learned potentials quenched from the melt and DFT then relaxed. One cell's values scatter about the glass's. The melts were cooled under a load, which was chosen to bring six trial glasses near their measured densities. So fast a quench leaves more disorder than a real glass has, and the composition may really crystallise or unmix. VASP then calculated the cells in r²SCAN+rVV10 at one k-point, without spin. A cell counts as relaxed if no force is over 0.15 eV/Å. A learned potential proposes how the ions follow a strain or a field, and directions in which it slides are pinned. That can leave one cell's modulus a fifth too high. The moduli are Voigt's averages, an upper bound. Neighbours are counted within 0.4 Å of the sum of their covalent radii but not across four-membered rings, and their means are over the atoms. The mean bond length averages each kind of bond's median. The formation energy is from the elements' crystals and molecules, whose runs had their own cutoff and k-meshes, with no correction. The electrons' responses are plain r²SCAN's. The spectrum is of independent electrons on a finer mesh, with the empty bands raised by HSE06's shift. Tauc's line is fitted where α is 100,000 to 400,000 per cm. The index is at 1550 nm, from that spectrum alone. The index leaves out the defects' absorption, below the Tauc gap or under 0.25 eV in r²SCAN. A nearly gapless cell's index can be a fifth from the others'.", "check_against_measurements": {"summary": "Against measurements on chalcogenide films and glasses, this method's mean error, and its root-mean-square error in a change, were: density 3% low and 4% (32 cases, and 1 with no value); Young's modulus 14% low and 20% (32 cases); index 7% high and 11% (18 cases); dielectric constant κ 4% high and 24% (8 cases, and 2 with no value); Tauc gap 22% low and 29% (27 cases). Over amorphous materials of all sorts, they were 1% high and 2% for 50 bond lengths, and 1% high and 13% for 53 coordination numbers. Between like materials the Tauc gap did no better than predicting no change. There were too few cases to judge dielectric constant κ. No formation energy or thermal conductivity was compared.", "properties": {"density": {"bar": "met", "least_change_taken_as_resolved": "10%"}, "Young's modulus": {"bar": "missed, with an error in a change of 20%, against a bar of 13% and 44% for predicting no change", "least_change_taken_as_resolved": "22%"}, "refractive index": {"bar": "missed, with an error in a change of 11%, against a bar of 3.5% and 22% for predicting no change", "least_change_taken_as_resolved": "13%"}, "mean bond length": {"bar": "missed, with an error in a change of 2.7% among films, against a bar of 2% and 22% for predicting no change", "least_change_taken_as_resolved": "4%"}, "mean coordination number": {"bar": "missed, with an error in a change of 13% (15% among films), against a bar of 10% and 69% for predicting no change", "least_change_taken_as_resolved": "17%"}}, "failed": {"Tauc gap, between like materials": "an error in a change of 29%, against a bar of 9% and 24% for predicting no change"}}, "atoms_in_the_cell": {"Ge": 14, "Se": 47, "Te": 39}, "density_g_per_cm3": 4.896, "youngs_modulus_gpa": 16.281, "mean_coordination": 2.34, "mean_bond_length_angstrom": 2.535, "formation_energy_ev_per_atom": -0.016, "refractive_index": 3.458, "tauc_gap_ev": 0.987, "bulk_modulus_gpa": 12.366, "shear_modulus_gpa": 6.357, "hse06_gap_between_levels_at_gamma_ev": 0.298, "failures": ["It gave no response to a field. Its gap in r²SCAN is under 0.25 eV, which is too narrow for a finite field."], "structure_from_the_learned_potential": {"cubic_cell_side_angstrom": 14.828, "positions_angstrom": {"Ge": [[11.49, 2.961, 4.682], [2.58, 14.475, 6.834], [3.568, 13.762, 12.68], [6.978, 13.532, 11.299], [10.044, 13.752, 12.162], [4.094, 7.999, 13.933], [10.017, 5.529, 4.684], [1.877, 10.785, 13.277], [14.011, 9.385, 11.358], [4.236, 0.133, 9.43], [9.36, 3.378, 7.646], [2.435, 3.178, 3.64], [0.965, 7.158, 9.058], [1.317, 5.656, 5.805]], "Se": [[14.431, 6.495, 7.224], [4.669, 2.717, 4.378], [8.044, 0.05, 12.972], [11.837, 8.171, 0.915], [7.391, 14.401, 1.94], [12.348, 5.176, 4.358], [3.642, 14.114, 0.12], [11.381, 2.328, 6.986], [6.626, 5.602, 9.205], [6.342, 8.821, 14.031], [0.222, 14.546, 6.548], [0.094, 9.681, 2.923], [12.556, 12.395, 5.785], [9.05, 7.32, 3.483], [12.74, 1.354, 3.53], [5.784, 5.439, 1.77], [2.611, 5.39, 2.655], [13.012, 3.649, 10.078], [0.072, 13.009, 0.922], [10.446, 6.408, 10.32], [3.486, 1.667, 7.769], [2.984, 8.575, 1.089], [11.403, 0.27, 10.872], [9.282, 3.425, 3.849], [1.561, 12.713, 11.965], [5.819, 11.172, 7.868], [2.998, 9.014, 12.07], [5.16, 12.171, 11.856], [9.514, 0.417, 1.547], [1.012, 3.279, 5.535], [6.593, 14.753, 9.316], [14.725, 10.536, 9.392], [3.582, 1.009, 11.528], [2.094, 4.955, 12.157], [1.898, 9.388, 8.804], [14.316, 7.09, 10.915], [8.837, 12.086, 10.892], [1.737, 1.242, 2.4], [3.154, 12.997, 8.603], [9.273, 3.163, 10.026], [9.593, 5.736, 7.037], [14.529, 9.92, 13.622], [11.156, 3.606, 0.532], [13.306, 3.406, 12.421], [0.745, 6.421, 3.625], [7.324, 2.357, 6.882], [9.669, 8.885, 0.301]], "Te": [[5.875, 2.905, 2.161], [11.574, 10.271, 11.175], [8.372, 0.617, 5.361], [11.293, 10.302, 5.073], [11.347, 13.362, 7.92], [5.206, 7.342, 10.44], [6.989, 9.178, 11.459], [7.314, 11.338, 4.62], [4.146, 5.361, 13.544], [1.453, 2.123, 0.035], [13.369, 11.691, 2.56], [0.086, 6.292, 0.223], [11.339, 12.45, 14.023], [12.433, 6.737, 13.679], [2.764, 5.293, 9.571], [8.269, 5.33, 12.951], [14.204, 3.754, 0.965], [11.085, 8.509, 9.052], [7.083, 7.654, 6.937], [9.817, 7.679, 12.712], [8.782, 13.197, 6.946], [8.028, 9.97, 8.385], [11.065, 14.157, 3.39], [0.928, 10.062, 5.307], [3.408, 11.174, 4.93], [5.951, 10.679, 2.23], [3.763, 5.941, 6.589], [13.197, 14.493, 14.517], [3.174, 11.256, 0.674], [3.357, 13.915, 4.429], [8.751, 4.52, 0.664], [4.566, 8.898, 7.014], [9.611, 11.237, 3.058], [0.321, 2.563, 9.276], [7.33, 12.274, 0.464], [11.189, 2.12, 13.148], [14.44, 14.728, 9.006], [6.612, 6.672, 3.983], [6.774, 3.29, 10.422]]}}, "structure_relaxed_by_dft": {"cubic_cell_side_angstrom": 14.876, "positions_angstrom": {"Ge": [[11.539, 2.864, 4.618], [2.607, 14.64, 6.845], [3.658, 13.762, 12.653], [7.105, 13.674, 11.298], [10.156, 13.852, 12.282], [4.164, 8.002, 14.032], [10.071, 5.454, 4.7], [1.968, 10.803, 13.301], [14.033, 9.451, 11.406], [4.27, 0.204, 9.436], [9.437, 3.25, 7.581], [2.338, 3.215, 3.611], [1.019, 7.222, 9.177], [1.422, 5.681, 5.909]], "Se": [[14.578, 6.492, 7.328], [4.577, 2.738, 4.363], [8.155, 0.135, 12.991], [11.554, 8.645, 0.778], [7.406, 14.436, 1.864], [12.421, 5.088, 4.4], [3.546, 14.143, 0.042], [11.403, 2.106, 6.89], [6.695, 5.481, 9.313], [6.388, 8.934, 14.059], [0.24, 14.75, 6.573], [0.176, 9.816, 2.776], [12.571, 12.501, 5.804], [9.152, 7.264, 3.484], [12.806, 1.325, 3.392], [5.773, 5.415, 1.787], [2.574, 5.431, 2.628], [13.067, 3.706, 10.187], [0.072, 13.275, 0.947], [10.35, 6.362, 10.307], [3.537, 1.777, 7.812], [3.064, 8.641, 1.117], [11.792, 0.346, 11.347], [9.316, 3.363, 3.839], [1.71, 12.643, 11.847], [5.841, 11.161, 7.656], [3.088, 9.007, 12.143], [5.351, 12.229, 11.888], [9.551, 0.323, 1.43], [1.012, 3.33, 5.587], [6.635, 14.844, 9.302], [14.742, 10.564, 9.418], [3.681, 1.012, 11.585], [1.972, 5.241, 12.394], [1.918, 9.462, 8.934], [14.288, 7.152, 10.938], [9.039, 12.381, 10.75], [1.721, 1.257, 2.344], [3.18, 13.144, 8.604], [9.423, 2.913, 9.966], [9.713, 5.619, 7.076], [14.603, 10.055, 13.651], [11.156, 4.01, 0.574], [13.203, 3.75, 12.531], [0.898, 6.594, 3.782], [7.325, 2.367, 6.843], [9.215, 8.539, 0.317]], "Te": [[5.712, 2.857, 2.111], [11.528, 10.187, 11.239], [8.127, 0.487, 5.355], [11.507, 10.372, 4.87], [11.207, 13.088, 7.906], [5.354, 7.27, 10.571], [7.197, 9.192, 11.463], [7.437, 11.211, 4.559], [4.1, 5.36, 13.732], [1.01, 2.217, 0.075], [13.411, 11.772, 2.423], [14.864, 6.403, 0.373], [11.398, 12.395, 14.082], [12.481, 6.988, 13.878], [2.805, 5.381, 9.829], [8.063, 5.226, 12.939], [14.155, 3.95, 1.379], [11.029, 8.475, 9.087], [7.003, 7.593, 6.993], [9.65, 7.537, 12.72], [8.661, 13.123, 6.899], [7.99, 9.896, 8.315], [11.109, 14.175, 3.312], [0.881, 10.311, 5.173], [3.425, 11.29, 5.086], [6.048, 10.494, 2.224], [3.841, 5.828, 6.785], [13.374, 14.42, 14.157], [3.251, 11.366, 0.634], [3.536, 14.023, 4.513], [8.592, 4.412, 0.615], [4.489, 8.814, 7.043], [9.7, 11.289, 2.899], [0.37, 2.526, 9.582], [7.458, 12.191, 0.553], [11.27, 2.303, 13.499], [14.525, 14.816, 9.037], [6.727, 6.595, 3.975], [6.924, 3.141, 10.432]]}}, "run_times": ["melt and quench on a learned NEP in LAMMPS, and an anneal on PET-MAD-S 1.6, 6 runs (100 atoms): 1,098 to 1,154 s each on 4 vCPUs (AMD EPYC).", "r²SCAN+rVV10 relaxation in VASP, 6 runs (100 atoms): 895 to 1,883 s each on 16 vCPUs (AMD EPYC, Intel Xeon).", "a step, with no result, 4 runs: 66 to 161 s each on 16 vCPUs (AMD EPYC, Intel Xeon).", "r²SCAN+rVV10 elastic constants in VASP, 6 runs (100 atoms): 984 to 2,253 s each on 16 vCPUs (AMD EPYC, Intel Xeon).", "HSE06 levels in VASP, 4 runs (100 atoms): 253 to 345 s each on 16 vCPUs (AMD EPYC).", "r²SCAN optical spectrum in VASP, 4 runs (100 atoms): 557 to 1,071 s each on 16 vCPUs (AMD EPYC)."]}